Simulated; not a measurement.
{"formula": "SrNiRhSi2", "space_group": "I-4m2", "property": "magnetic moments under pressure", "method": {"name": "r²SCAN, from cells of slightly less and more volume with the shape and atoms relaxed, at 0 K", "program": "dft", "known_error": "In our tests of r²SCAN on three strongly magnetic metals, the net moment's fall with pressure was within 12% of the measured one in two of them, but three times too small in YFe₂, and in 29 crystals whose d ln m/d ln V was 1 or more, another meta-GGA found no magnetic order in half, and typically differed by a factor of two in the rest."}, "caution": "Some of these results are doubtful; see the notes after them.", "values": {"log_moment_slope_with_log_volume": null, "hydrostatic_bulk_modulus_GPa": 71.6}, "structure": {"cell": {"a": 4.08, "c": 10.391}, "sites": [["Sr", "2a", 0, 0, 0], ["Ni", "2c", 0, 0.5, 0.25], ["Rh", "2d", 0, 0.5, 0.75], ["Si", "4e", 0, 0, 0.3633]], "relaxed_in": "r²SCAN", "starting_structure": "a calculated one from the Alexandria database"}, "ground_state": {"method": "r²SCAN", "program": "dft", "energy_above_hull_meV_per_atom": 58, "magnetic_order": "ferromagnetic", "kind_of_order_is_decided_in_this_method": false}, "notes_on_the_results": {"notes": ["With 2% less and more volume (steps of 0.02 in ln V), and the shape and atoms relaxed, in the same magnetic order, the pressure changes by +1.60 and −1.26 GPa, which is a bulk modulus of 71.6 GPa. Each 1% of volume changes a by 0.22% and c by 0.55%.", "The moments are lost when stretched, so no slope is given. From the squeezed cell to the stretched one, the integral of the spin density's size is 0.087, 0.061 and 0.000 μB per atom.", "Its elastic constants didn't settle whether the structure is mechanically stable, and these results are for it with its symmetry kept.", "The remaining notes are on the crystal's structure and ground state.", "The magnetic order is undecided, since the lowest states are too close to rank with confidence. DFT often gives a metal weak moments that the real one lacks, so this one's may not be real."]}, "run_times": {"this_property": ["r²SCAN relaxation in a fixed cell, 13 runs (10 atoms, 540 k-points, spin-polarised): from 39 s (3 steps) to 3.4 min (4 steps) on 16 vCPUs, summing to 27 min."]}}